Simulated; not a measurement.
{"formula": "FeIr3Al4", "space_group": "P4/mmm", "property": "magnetic ground state among collinear orders", "method": {"name": "r²SCAN", "program": "dft", "known_error": "On metals of V to Ni other than oxides and halides in our tests, it told rightly whether a magnet has a net moment or is an antiferromagnet in 82 of 96, made strong magnets' net moments 14% too large on average, and gave moments to 13 of 22 that have no magnetic order. Its competing phases and elements may have used any of our builds. Put on one zero, their energies agreed within 0.13 meV per atom in nine of ten, but about one magnetic run in fifty ended in another state."}, "notes": ["The values leave out spin–orbit coupling.", "r²SCAN puts the magnetic metals Cr, Fe and Co too low in energy beside many of their compounds, so one that has been made can seem unstable, most of all where that element is among its competing phases."], "caution": "Some of these results are doubtful; see the notes after them.", "structure": {"cell": {"a": 2.953, "c": 11.839}, "sites": [["Fe", "1a", 0, 0, 0], ["Ir", "1b", 0, 0, 0.5], ["Ir", "2g", 0, 0, 0.2446], ["Al", "2h", 0.5, 0.5, 0.112], ["Al", "2h", 0.5, 0.5, 0.3709]], "relaxed_in": "r²SCAN", "starting_structure": "a calculated one from the Alexandria database"}, "values": {"magnetic_order": "none", "kind_of_order_is_decided_in_this_method": true, "net_moment_μB_per_formula_unit": 0.0}, "ground_state": {"method": "r²SCAN", "program": "dft", "energy_above_hull_meV_per_atom": 26}, "notes_on_the_results": {"notes": ["Another structure of this formula, one built by analogy with a form of RhIr₃Al₄, in space group I4/mmm, lies 18 meV per atom below the crystal.", "This is the lowest state found from 12 collinear starts. With the two compared states relaxed and with the full k-points, this state lies 108 meV per Fe below parallel spins. Of the final runs with clear moments, the lowest is antiferromagnetic, with moments of up to 2.1 μB, and lies 58 meV per Fe above the ground state."]}}